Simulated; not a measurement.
{"material": "amorphous SiO₂/largely crystalline HfO₂ with an oxide layer of 75% Lu and 25% Sn", "family": "dipole layers between amorphous silica and largely crystalline hafnia", "design": {"dopant": "Sn", "codopant": "Lu", "share": 75}, "added_cations_1e14_per_cm2": {"Lu": 5.44, "Sn": 1.81}, "method": "Learned potentials made this structure. NEP89 quenched the two films, and PET-MAD relaxed them, and then, with every mass set to 25 u, melted the middle of the stack at 5000 K, held it at 3200 K for 4.5 ps, cooled it to 1400 K in 9 ps and then to 100 K, and relaxed it. r²SCAN at 500 eV (PAW, Γ point, dipole correction) then relaxed it for up to 12 steps, towards 0.12 eV/Å. Atoms tagged 0 stayed where the potentials put them, and those tagged 2 moved as one body. The undoped stacks' and crystalline oxides' values were calculated beforehand in the DFT code, with the same PAW files. A threshold shift is the vacuum step of a blank, which is the same stack with a layer of HfO₂, less this stack's.", "check_against_measurements": "This method missed its check: for six elements, differences between mean shifts were 0.32 V off, where 0.25 was allowed and predicting no change gives 0.44. That supports a large change's direction, and not its size. The other quantities are unchecked. No measured shift was compared for Lu. No measured shift was compared for Sn.", "limits": "There is no silicon channel, gate metal or fixed charge, and the layer was put at the interface by hand. The potentials have no explicit long-range electrostatics. PET-MAD's energies favour large dipoles more than r²SCAN's do, so it probably exaggerates differences between layers. The slab's free faces can set its gap. The melt's height is fixed by an assumed volume for each oxide, which the added thickness mostly repeats.", "note": "This is one small glass. Its step scatters from glass to glass by 0.6 to 1.2 V, depending on the layer, so only the mean of many is a prediction. A state's shares are as the DFT code divides it among the atoms, and another division would give other shares.", "zero_of_the_shifts": "The blank only adds HfO₂ to HfO₂, which should shift nothing, yet its vacuum step lies 0.26 ± 0.05 V from that of the stack with no layer, for an unknown cause. So the zero of these shifts is unsure by about that much, and those from the blank were mostly more negative than the measured ones.", "threshold_shift_of_all_cells_V": {"mean": -0.332, "standard_error": 0.072, "cells": 120, "mean_from_the_stack_with_no_layer": -0.061}, "r2SCAN": {"vacuum_step_hafnia_less_silica_eV": -1.352, "slab_gap_eV": 3.25, "highest_filled_state_shares": {"O": 0.94, "Si": 0.02, "Hf": 0.02, "Lu": 0.02, "Sn": 0.0}, "lowest_empty_state_shares": {"O": 0.58, "Si": 0.01, "Hf": 0.12, "Lu": 0.04, "Sn": 0.25}, "threshold_shift_V": 0.345, "largest_force_left_eV_per_angstrom": 0.077, "dopants": {"Lu": {"effective_coordination_number": 5.58, "oxygen_bond_angstrom": 2.227, "share_of_its_oxygens_on_Si": 0.39, "share_of_its_oxygens_on_Hf": 0.68}, "Sn": {"effective_coordination_number": 4.83, "oxygen_bond_angstrom": 2.005, "share_of_its_oxygens_on_Si": 0.2, "share_of_its_oxygens_on_Hf": 0.7}}, "Si_O_Si_bridges": 41, "oxygens_on_one_Si": 14, "O_O_bonds": 0}, "structure_from_the_learned_potentials": {"cell_angstrom": [10.5, 10.5, 29.0], "elements": "O Si O Si O O O O O O Si O Si O O O O Si O Si O O O Si O O Si O O O O Si Si Si O O Si O Si O O O O O O O Si Si Si O Si O Si Si O Si O O O O Si O Si Si O O O O O O Si O O Hf O O Hf Hf Hf Hf O Hf O O Hf O Hf Hf Hf Hf O Hf O O O Hf O O Hf Hf O O O O O O O O O O O Hf Hf O O O O O Hf O Hf Hf O Hf Hf O O O Hf O O O O O O O Hf O O O O O O O Lu O Lu O O Sn Lu Lu O O O Sn O O O Lu Lu O O O O", "tags": "011100111010010010100100011001100000111000110001110100000111101111111011211212222112122221111221122112222122121211212221211211122221121111121211111111111111111111111", "positions_angstrom": [[3.092, 1.121, 7.488], [0.109, 9.034, 12.852], [5.409, 6.112, 9.571], [4.534, 1.45, 11.615], [2.183, 6.984, 5.697], [3.866, 6.94, 7.737], [1.758, 2.132, 9.627], [9.978, 8.428, 9.471], [5.194, 1.602, 13.074], [9.058, 6.115, 8.406], [1.842, 2.215, 11.308], [5.565, 9.463, 7.33], [1.804, 0.98, 8.453], [10.285, 5.849, 10.43], [3.583, 2.873, 5.674], [0.832, 9.074, 6.335], [7.221, 1.492, 9.804], [8.568, 6.41, 6.896], [1.54, 10.082, 9.275], [7.041, 9.083, 7.891], [3.903, 4.361, 7.971], [9.746, 7.662, 12.622], [1.005, 6.893, 8.008], [4.42, 4.039, 6.457], [9.868, 6.897, 6.006], [2.955, 1.087, 11.717], [6.849, 0.063, 10.502], [9.535, 0.22, 5.327], [8.294, 2.97, 7.957], [0.208, 9.859, 11.491], [7.734, 10.385, 11.862], [8.001, 0.454, 5.86], [0.483, 0.132, 6.062], [3.167, 1.306, 5.883], [6.786, 10.088, 5.122], [8.024, 4.979, 6.273], [3.791, 4.261, 11.198], [7.552, 5.249, 10.806], [9.096, 4.76, 10.913], [7.524, 7.674, 7.138], [7.779, 2.079, 5.681], [0.487, 0.898, 7.509], [7.048, 9.257, 9.503], [4.955, 4.796, 19.92], [7.997, 10.326, 7.389], [5.934, 3.531, 6.663], [3.774, 6.914, 6.093], [8.635, 2.094, 9.314], [3.996, 2.713, 16.544], [9.648, 4.701, 15.386], [7.532, 3.424, 6.605], [4.96, 5.143, 11.926], [3.947, 5.738, 8.844], [5.308, 9.598, 5.733], [4.627, 8.132, 5.381], [0.841, 7.464, 6.484], [4.285, 0.281, 5.315], [5.271, 0.236, 10.821], [10.007, 1.562, 15.311], [0.478, 2.016, 12.075], [0.035, 9.917, 9.887], [4.343, 5.45, 5.629], [10.291, 6.85, 9.14], [6.106, 6.014, 11.074], [9.225, 3.27, 10.268], [3.081, 7.864, 15.595], [4.587, 2.877, 10.769], [3.065, 5.308, 10.118], [9.476, 4.581, 12.481], [1.712, 0.873, 5.25], [1.628, 7.939, 14.935], [9.59, 0.735, 9.58], [3.652, 3.063, 21.871], [6.393, 8.303, 18.67], [2.483, 10.049, 18.281], [8.853, 8.309, 23.826], [8.808, 2.896, 16.158], [10.149, 3.058, 23.454], [2.238, 8.311, 22.353], [4.901, 3.059, 23.456], [6.373, 10.059, 22.064], [1.428, 1.285, 18.311], [5.162, 6.585, 17.993], [8.902, 6.558, 21.868], [9.18, 10.124, 19.654], [8.852, 1.311, 23.826], [10.149, 6.558, 23.454], [10.151, 10.058, 23.455], [7.486, 1.309, 22.35], [1.076, 4.794, 18.613], [7.831, 2.531, 14.204], [3.849, 3.014, 19.819], [5.175, 1.695, 16.043], [8.901, 10.058, 21.868], [3.604, 8.312, 23.829], [6.442, 4.749, 18.492], [10.195, 6.29, 17.859], [3.603, 4.815, 23.83], [2.237, 4.812, 22.354], [3.756, 6.568, 19.778], [0.512, 8.486, 16.008], [0.794, 4.809, 23.876], [3.603, 1.312, 23.828], [8.853, 4.81, 23.827], [1.124, 6.561, 22.065], [10.207, 4.813, 20.038], [8.903, 3.059, 21.868], [6.046, 8.308, 23.874], [4.962, 1.334, 19.839], [6.375, 3.058, 22.065], [7.204, 4.743, 16.519], [4.901, 10.058, 23.455], [9.96, 5.944, 13.782], [10.229, 8.302, 19.681], [6.045, 1.308, 23.877], [2.504, 8.214, 20.14], [1.124, 3.059, 22.067], [1.124, 10.061, 22.066], [7.488, 4.809, 22.35], [7.8, 1.214, 20.122], [2.236, 1.31, 22.354], [9.102, 6.615, 19.798], [10.331, 1.39, 19.813], [7.486, 8.309, 22.351], [3.866, 10.031, 19.739], [4.905, 3.199, 17.952], [2.489, 1.255, 20.178], [3.652, 10.06, 21.87], [4.9, 6.558, 23.454], [6.373, 6.558, 22.063], [3.653, 6.562, 21.87], [7.682, 4.888, 20.143], [5.236, 9.842, 18.166], [0.795, 8.309, 23.878], [7.652, 3.069, 18.307], [10.231, 3.235, 17.854], [9.087, 2.975, 19.736], [7.046, 9.855, 14.694], [2.394, 5.01, 20.264], [0.795, 1.308, 23.878], [5.024, 8.218, 20.108], [6.045, 4.808, 23.876], [7.733, 8.26, 20.25], [7.693, 6.669, 18.221], [9.204, 10.144, 16.03], [2.715, 1.765, 16.77], [6.42, 1.17, 18.199], [2.438, 3.661, 11.863], [6.451, 7.328, 11.929], [8.67, 6.081, 16.512], [7.647, 8.573, 13.095], [9.368, 1.44, 13.119], [7.883, 9.688, 18.113], [3.732, 4.126, 15.833], [1.241, 6.412, 14.447], [6.38, 1.207, 14.592], [7.726, 1.227, 16.477], [10.416, 10.342, 17.874], [9.596, 9.883, 13.813], [3.803, 6.116, 16.38], [1.198, 8.382, 18.104], [1.531, 8.833, 13.565], [2.237, 3.206, 18.622], [8.537, 7.127, 14.846], [2.436, 6.326, 18.032]]}, "structure_after_r2SCAN": {"cell_angstrom": [10.5, 10.5, 29.0], "elements": "O Si O Si O O O O O O Si O Si O O O O Si O Si O O O Si O O Si O O O O Si Si Si O O Si O Si O O O O O O O Si Si Si O Si O Si Si O Si O O O O Si O Si Si O O O O O O Si O O Hf O O Hf Hf Hf Hf O Hf O O Hf O Hf Hf Hf Hf O Hf O O O Hf O O Hf Hf O O O O O O O O O O O Hf Hf O O O O O Hf O Hf Hf O Hf Hf O O O Hf O O O O O O O Hf O O O O O O O Lu O Lu O O Sn Lu Lu O O O Sn O O O Lu Lu O O O O", "tags": "011100111010010010100100011001100000111000110001110100000111101111111011211212222112122221111221122112222122121211212221211211122221121111121211111111111111111111111", "positions_angstrom": [[3.092, 1.121, 7.488], [-0.015, 8.952, 12.833], [5.415, 6.054, 9.544], [4.396, 1.378, 11.488], [2.183, 6.984, 5.697], [3.866, 6.94, 7.737], [1.666, 2.146, 9.605], [9.954, 8.428, 9.413], [4.993, 1.545, 12.964], [9.058, 6.115, 8.406], [1.725, 2.174, 11.291], [5.565, 9.463, 7.33], [1.804, 0.98, 8.453], [10.285, 5.841, 10.423], [3.583, 2.873, 5.674], [0.832, 9.074, 6.335], [7.199, 1.493, 9.79], [8.568, 6.41, 6.896], [1.535, 10.081, 9.277], [7.041, 9.083, 7.891], [3.903, 4.361, 7.971], [9.651, 7.552, 12.663], [1.005, 6.893, 8.008], [4.42, 4.039, 6.457], [9.868, 6.897, 6.006], [2.826, 1.006, 11.611], [6.787, 0.065, 10.461], [9.535, 0.22, 5.327], [8.294, 2.97, 7.957], [0.163, 9.748, 11.469], [7.625, 10.376, 11.842], [8.001, 0.454, 5.86], [0.483, 0.132, 6.062], [3.167, 1.306, 5.883], [6.786, 10.088, 5.122], [8.024, 4.979, 6.273], [3.722, 4.184, 11.133], [7.551, 5.221, 10.823], [9.104, 4.758, 10.923], [7.524, 7.674, 7.138], [7.779, 2.079, 5.681], [0.487, 0.898, 7.509], [7.041, 9.248, 9.499], [4.195, 4.53, 19.772], [7.997, 10.326, 7.389], [5.934, 3.531, 6.663], [3.774, 6.914, 6.093], [8.625, 2.091, 9.316], [3.4, 2.414, 16.363], [9.231, 4.596, 15.362], [7.532, 3.424, 6.605], [4.941, 5.002, 11.862], [3.947, 5.738, 8.844], [5.308, 9.598, 5.733], [4.627, 8.132, 5.381], [0.841, 7.464, 6.484], [4.285, 0.281, 5.315], [5.191, 0.197, 10.708], [9.586, 1.429, 15.347], [0.374, 1.942, 12.087], [0.02, 9.902, 9.867], [4.343, 5.45, 5.629], [10.29, 6.846, 9.134], [6.07, 5.915, 11.047], [9.211, 3.264, 10.282], [2.844, 7.86, 15.703], [4.469, 2.798, 10.644], [3.039, 5.3, 10.101], [9.474, 4.584, 12.5], [1.712, 0.873, 5.25], [1.416, 7.941, 15.014], [9.574, 0.726, 9.585], [2.843, 2.808, 21.734], [5.626, 8.045, 18.501], [1.765, 9.791, 18.177], [8.043, 8.055, 23.689], [8.254, 2.769, 16.083], [9.34, 2.803, 23.317], [1.429, 8.056, 22.216], [4.092, 2.804, 23.319], [5.564, 9.804, 21.927], [0.744, 1.023, 18.147], [4.431, 6.266, 17.829], [8.092, 6.303, 21.731], [8.416, 9.904, 19.542], [8.043, 1.057, 23.689], [9.34, 6.303, 23.317], [9.341, 9.803, 23.318], [6.677, 1.054, 22.213], [0.326, 4.563, 18.528], [7.492, 2.399, 14.1], [3.098, 2.754, 19.665], [4.641, 1.438, 15.876], [8.092, 9.803, 21.732], [2.794, 8.057, 23.692], [5.702, 4.499, 18.33], [9.502, 6.146, 17.799], [2.794, 4.56, 23.693], [1.428, 4.557, 22.217], [3.015, 6.289, 19.632], [0.162, 8.413, 15.934], [-0.016, 4.554, 23.739], [2.794, 1.057, 23.692], [8.043, 4.556, 23.69], [0.315, 6.306, 21.928], [9.424, 4.59, 19.936], [8.094, 2.804, 21.731], [5.237, 8.053, 23.737], [4.216, 1.092, 19.689], [5.565, 2.803, 21.928], [6.704, 4.459, 16.36], [4.091, 9.803, 23.318], [9.82, 5.881, 13.891], [9.427, 8.083, 19.659], [5.236, 1.054, 23.74], [1.72, 7.93, 20.009], [0.314, 2.804, 21.93], [0.315, 9.806, 21.929], [6.678, 4.554, 22.214], [7.037, 0.971, 20.012], [1.427, 1.055, 22.217], [8.316, 6.39, 19.679], [9.572, 1.174, 19.653], [6.677, 8.055, 22.214], [3.14, 9.792, 19.608], [4.207, 2.948, 17.798], [1.731, 1.016, 20.032], [2.843, 9.805, 21.733], [4.091, 6.303, 23.317], [5.564, 6.304, 21.926], [2.843, 6.307, 21.733], [6.878, 4.696, 19.999], [4.504, 9.61, 18.05], [-0.015, 8.054, 23.741], [6.898, 2.829, 18.222], [9.49, 3.071, 17.773], [8.33, 2.745, 19.629], [6.778, 9.723, 14.569], [1.62, 4.75, 20.138], [-0.015, 1.053, 23.741], [4.239, 7.945, 19.93], [5.236, 4.553, 23.739], [6.9, 7.977, 20.112], [6.971, 6.45, 18.025], [8.752, 9.986, 15.882], [2.148, 1.452, 16.68], [5.73, 0.903, 18.041], [2.376, 3.603, 11.836], [6.324, 7.25, 11.889], [8.04, 5.913, 16.376], [7.516, 8.496, 13.004], [9.18, 1.398, 13.098], [7.127, 9.472, 18.008], [3.12, 3.798, 15.61], [1.117, 6.301, 14.669], [6.033, 1.064, 14.519], [7.197, 1.068, 16.368], [9.714, 10.049, 17.82], [9.436, 9.817, 13.735], [2.992, 5.817, 16.191], [0.457, 8.112, 18.125], [1.385, 8.725, 13.585], [1.489, 2.965, 18.459], [8.236, 7.056, 14.783], [1.701, 6.058, 17.904]]}, "run_times": ["melt and quench of 2 cells with the learned potential PET-MAD, 64 runs (165 atoms): 3,863 to 7,156 s each on 4 vCPUs (AMD EPYC).", "r²SCAN relaxation, 128 runs (165 atoms): 141 to 1,082 s each on 16 vCPUs (AMD EPYC, Intel Xeon).", "HSE06 single point, 4 runs (165 atoms): 471 to 678 s each on 16 vCPUs (AMD EPYC)."]}